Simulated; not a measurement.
{"fragment": "SiI2N(C(CH3)(NCH3))(CH3)", "formula": "SiC4H9N2I2", "face": "MnP-type RhSi(011)", "about": "Part of a network of reactions for the thermal atomic layer deposition of RhSi on itself. The slab was cut from the crystal at rev-vdW-DF2's lattice (a = 5.570, b = 3.107, c = 6.393 Å), and is 7.0 Å thick, with its lowest 50% of atoms held and Si outermost. In rev-vdW-DF2 it had the lowest surface energy of 38 endings of 9 low-index faces that aren't polar, each in its smallest cell, at chemical potentials midway between those of the film's equilibria with its two neighbouring solids. In rev-vdW-DF2's tests of this slab with Cl, CO and an adatom, a finer k-mesh than the energies' moved an energy of adsorption by up to 0.02 eV (1.2%), and more held layers by 0.05 eV (3.8%), where the percentages are of those energies' mean size. The film is taken to be this form of the crystal, though it may grow in another, or be amorphous.", "method": "Plane-wave PAW DFT. rev-vdW-DF2 made the structures and vibrations, from starts that learned potentials proposed, and r²SCAN+rVV10, optB88-vdW and RPBE are single points on those structures. optB88-vdW is close kin to rev-vdW-DF2, so their agreement shows little, and RPBE has no dispersion, so it binds large fragments too weakly. A star marks what is adsorbed. Each fragment is alone in its cell on a clean face, where a film that grows is crowded and rough. Energies are electronic, with no zero-point energy unless they say so. The slab is Rh48Si48, with its lowest 48 atoms held, in a cell of 1.58 nm² by 25 Å, with a dipole correction. Its k-mesh is 2×2 shifted for structures and 2×2 shifted for energies, which are extrapolated from a Gaussian smearing of 0.2 eV. Each energy had a search for lower electronic states. rev-vdW-DF2's also tested for a magnet, and the other methods have spin only where it found one. Free molecules and solids were relaxed in rev-vdW-DF2 too, in cells and meshes of their own, and each method has one cutoff for them and the slab. Atoms count as bonded within 1.22 times the sum of their covalent radii plus 0.1 Å, and hollows of different stacking aren't told apart. Wavenumbers are with the slab held still, so by the reduced mass the stretch of a bond to one of its atoms is too low, by up to about half where that atom is much the lighter.", "search": "The learned potential PET-MAD relaxed 112 starts, which were made by docking it at random sites. It then tried 96 changes to the lowest. Another learned potential relaxed 144 more starts. DFT relaxed 5 of the proposed structures.", "known_errors": ["Against 9 binding energies of H, O and small molecules on Ru, Rh and Ir, derived from measurements, the mean absolute error was 0.33 eV (29% of the mean size) in rev-vdW-DF2, 0.49 (43%) in r²SCAN+rVV10, 0.33 (29%) in optB88-vdW and 0.29 (25%) in RPBE. In rev-vdW-DF2, all of them were too strong. RPBE's error is mostly that of NH₃ and two alkanes, which it binds too weakly or not at all. In rev-vdW-DF2, 7 differences between them of over 0.2 eV (0.61 on average) were 25% off, and 100% had the right sign. So rev-vdW-DF2 missed our pass mark (0.2 eV and 25%, with differences under 50% off and 85% right in sign). Trends between faces are barely tested. No measured case had a halogen, a precursor or a large ligand, or was on Mo or a compound.", "A random 75 early fragments were searched again, about three times as hard and from another seed. In rev-vdW-DF2 that found a state over 0.1 eV lower (3% of a mean formation energy) in 6 of them, by at most 0.8 eV. The larger ones among them had had about 50 to 65 starts on PET-MAD, where later ones have 112."], "first_starts_that_became_something_else_on_PET-MAD": {"SiIN(C(CH3)(NCH3))(CH3)* + I*": 30, "[CH3][N]1[C]2([CH3])[N]([CH3])[Si]12[I]* + I*": 12, "SiN(C(CH3)(NCH3))(CH3)* + 2 I*": 6, "CH3CNCH3* + SiI2NCH3*": 1, "others": 3}, "formation_energy_eV": {"reaction": "4 CH4(g) + 2 NH3(g) + SiH4(g) + 2 HI(g) → SiI2N(C(CH3)(NCH3))(CH3)* + 9.5 H2(g)", "rev-vdW-DF2": -0.28, "r²SCAN+rVV10": 0.07, "optB88-vdW": -0.38, "RPBE": 3.06, "range": "3.44 eV, 363% of their mean size (0.45 eV without RPBE)", "signs": "differ"}, "in_rev-vdW-DF2": {"bonded": "N to 1 Si; Si to 2 Rh; I to 1 Rh; I to 1 Si", "bonds_to_the_slab_Å": {"N5–Si(s)": [1.88], "Si16–Rh(s)": [2.38, 2.41], "I17–Rh(s)": [3.04], "I18–Si(s)": [2.73]}, "own_bonds_Å": {"C1–N5": 1.47, "N5–C6": 1.34, "C6–C7": 1.5, "C6–N11": 1.34, "N11–C12": 1.47, "N11–Si16": 1.89, "Si16–I17": 2.6, "Si16–I18": 2.9}, "bader_charge_e": -0.18, "bader_charges_e": {"C1": 0.31, "N5": -1.37, "C6": 1.02, "C7": 0.02, "N11": -1.37, "C12": 0.3, "Si16": 1.37, "I17": -0.36, "I18": -0.39}, "work_function_eV": {"clean": 4.84, "with_it": 3.88}, "d_band_centre_of_the_bonded_atoms_when_clean_eV": -2.07, "largest_move_of_a_slab_atom_Å": 0.23, "poses_and_their_eV_above_it_on_the_structures_mesh": [["N to 1 Si; Si to 2 Rh; I to 1 Rh; I to 1 Si", 0.0], ["N to 1 Si; Si to 2 Rh; I to 1 Rh", 0.02], ["N to 1 Si; Si to 1 Rh; I to 1 Si", 0.12]], "structure_Å": "C1 0.00 0.00 2.77; H2 -0.93 0.57 2.62; H3 0.82 0.57 2.31; H4 0.22 -0.11 3.84; N5 -0.04 -1.32 2.11; C6 -0.48 -2.37 2.82; C7 -1.48 -2.19 3.92; H8 -1.29 -2.85 4.77; H9 -1.53 -1.15 4.26; H10 -2.48 -2.44 3.51; N11 -0.09 -3.62 2.51; C12 -0.89 -4.75 3.00; H13 -0.58 -5.04 4.02; H14 -1.96 -4.50 3.00; H15 -0.76 -5.61 2.34; Si16 1.34 -3.93 1.31; I17 3.08 -2.35 2.41; I18 2.09 -6.31 2.78; Si(s) 0.03 -1.25 0.23; Rh(s) 2.43 -4.61 -0.73; Rh(s) -0.15 -3.59 -0.52; Rh(s) 4.02 -2.05 -0.46; Si(s) 2.22 -6.91 0.12"}, "doubts": ["Some of these results are doubtful; see the notes after them."], "notes_on_the_results": {"doubts": ["In DFT 2 of its 5 starts didn't stay whole, and the lowest of those became SiIN(C(CH3)(NCH3))(CH3)* + I*, so this minimum may be a high and short-lived one, whose energy is no guide to how strongly the face binds it."]}, "run_times": ["a search for a fragment's poses with the learned potential PET-MAD (114 atoms): 1,030 s on 16 vCPUs (AMD EPYC).", "relaxations with a learned potential, and not DFT (114 atoms): 40 s on one shared H100.", "rev-vdW-DF2 relaxation of a slab, 6 runs (96 to 114 atoms): 34 to 1,786 s each on 16 vCPUs (AMD EPYC, Intel Xeon).", "rev-vdW-DF2 single point on a slab, with a search for lower electronic states, 4 runs (96 to 114 atoms): 30 to 322 s each on 16 vCPUs (AMD EPYC).", "r²SCAN+rVV10 single point on a slab, with a search for lower electronic states, 2 runs (96 to 114 atoms): 138 to 341 s each on 16 vCPUs (AMD EPYC, Intel Xeon).", "optB88-vdW single point on a slab, with a search for lower electronic states, 2 runs (96 to 114 atoms): 26 to 63 s each on 16 vCPUs (AMD EPYC).", "RPBE single point on a slab, with a search for lower electronic states, 2 runs (96 to 114 atoms): 19 to 70 s each on 16 vCPUs (AMD EPYC, Intel Xeon).", "rev-vdW-DF2 force constants of an adsorbate by finite differences in the DFT code, 3 runs (114 atoms): 883 to 2,238 s each on 16 vCPUs (AMD EPYC, Intel Xeon)."]}